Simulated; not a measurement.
{"material": "amorphous Si₇₈N₁₇O₅ at 2.291 g/cm³", "nominal_atomic_percent": {"N": 17.0, "O": 5.0, "Si": 78.0}, "how_its_cells_were_made": "Learned potentials (NEPs) cooled 6 melts of about 100 atoms (starting temperature 2900 to 3200 K) at 5 to 22 K/ps, at the stated density. Of several coolings of each, the amorphous one of lowest energy was annealed by the learned potential PET-MAD. The amorphous ones were 5 from NEP89 and 1 from the NEP fitted to PBEsol. VASP, in r²SCAN+rVV10 without spin, then relaxed each glass's atoms at 0 K. Springs hindered gas molecules from forming while it was hot. The density is an input. So fast a quench leaves far more dangling bonds than a real film has, and the composition may really crystallise or unmix.", "cell": "Number 4 of 6. One cell's values scatter about the glass's.", "atoms_in_the_cell": {"N": 16, "O": 5, "Si": 76}, "structure": {"method": "A learned potential's quench, last relaxed in r²SCAN+rVV10 by our DFT code.", "cubic_cell_side_angstrom": 12.091, "positions_angstrom": {"N": [[10.17, 4.89, 8.3], [3.85, 9.02, 10.9], [7.85, 3.65, 4.55], [7.1, 6.22, 5.18], [5.18, 6.99, 6.99], [11.29, 3.07, 6.43], [7.37, 5.75, 8.23], [5.85, 4.17, 6.58], [6.39, 1.61, 5.8], [11.13, 4.88, 1.92], [10.15, 1.89, 3.94], [9.34, 7.5, 7.46], [9.74, 5.42, 5.63], [8.6, 5.69, 2.87], [9.02, 2.9, 2.03], [8.59, 2.98, 6.96]], "O": [[11.61, 10.45, 10.47], [12.0, 11.37, 0.82], [0.45, 8.77, 12.06], [2.0, 10.88, 11.54], [4.25, 3.85, 3.47]], "Si": [[3.01, 6.21, 9.1], [10.43, 7.02, 6.18], [4.58, 7.93, 9.74], [0.45, 2.81, 7.67], [6.58, 0.86, 4.23], [7.29, 3.58, 11.06], [3.42, 6.99, 6.88], [9.2, 4.72, 11.62], [9.53, 6.88, 10.85], [6.11, 6.78, 3.78], [8.41, 5.29, 4.52], [10.49, 12.07, 0.97], [10.87, 3.17, 11.18], [9.04, 6.22, 8.61], [1.87, 8.86, 6.97], [3.18, 2.69, 2.89], [1.89, 5.71, 5.64], [8.94, 1.4, 7.56], [9.96, 4.1, 6.78], [7.1, 3.13, 6.01], [7.21, 0.29, 8.62], [7.23, 10.78, 4.65], [2.96, 5.93, 1.43], [11.57, 4.31, 9.26], [10.55, 1.96, 2.22], [9.38, 4.61, 1.78], [1.54, 6.51, 3.22], [10.67, 0.06, 6.6], [2.32, 3.41, 6.3], [8.34, 8.93, 7.55], [8.45, 2.36, 3.59], [9.11, 10.26, 1.25], [5.41, 1.08, 7.18], [2.36, 8.65, 3.4], [2.54, 11.97, 4.72], [11.32, 1.83, 5.18], [1.56, 2.0, 4.55], [4.49, 3.27, 7.33], [4.35, 0.59, 3.2], [10.08, 8.41, 2.46], [4.02, 7.91, 0.24], [7.94, 7.36, 2.36], [10.7, 11.56, 9.64], [5.02, 0.4, 11.49], [6.39, 5.81, 6.72], [9.24, 10.34, 5.82], [10.8, 8.96, 4.66], [4.56, 8.47, 4.22], [4.9, 5.08, 2.54], [0.48, 10.36, 11.76], [7.11, 10.04, 2.43], [0.44, 6.94, 7.24], [3.31, 10.66, 10.57], [0.72, 6.31, 9.58], [8.54, 10.44, 9.35], [6.4, 5.07, 9.55], [1.12, 9.87, 4.93], [4.19, 4.21, 9.41], [0.32, 0.32, 8.22], [2.3, 10.84, 8.31], [11.67, 6.55, 1.84], [5.82, 6.55, 11.4], [4.18, 9.38, 2.05], [12.0, 3.52, 1.17], [11.86, 7.3, 11.61], [7.29, 1.23, 10.77], [5.57, 4.36, 0.37], [9.73, 1.08, 11.07], [2.28, 3.69, 0.91], [5.88, 8.5, 7.65], [3.8, 11.57, 6.63], [7.59, 10.03, 11.52], [5.31, 11.36, 1.5], [5.32, 9.97, 5.87], [7.71, 7.72, 12.09], [3.94, 2.9, 11.44]]}}, "density": {"method": "It's an input.", "g_per_cm3": 2.29}, "pressure": {"method": "The static pressure at that density, in r²SCAN+rVV10 by our DFT code.", "known_error": "It was within 1.5 GPa of VASP's in 19 films. It depends on the quench, and isn't a prediction of a deposited film's stress.", "gpa": -2.8}, "thermal_conductivity": {"method": "Calculated by the harmonic theory of Allen and Feldman, in r²SCAN+rVV10 without spin, by our plane-wave PAW DFT code. That relaxed the cell's atoms again at its volume, to 0.003 eV/Å, and found its force constants by perturbation theory, at 500 eV and the k-point (¼, ¼, ¼). They were interpolated to 4×4×4 wavevectors. The long-ranged forces of the Born charges are left out in this cell, where the filled and empty levels at that k-point, which may be a defect's, lie within 0.5 eV, and the levels there are smeared by 0.05 eV. A mode's diffusivity sums its couplings to the others by the heat flux, and we gave that sum's delta function a Gaussian's standard deviation of 1.2 meV, which is four spacings of the lower half of the modes. The modes have Bose–Einstein statistics, and the structure is frozen at every temperature. Anharmonicity, the long free paths of sound waves, any electrons' heat and a film's interfaces are left out.", "known_error": "It failed its check, and can read far too low. For 17 films of silicon nitride, silicon and carbon at room temperature, it gave a median 0.7 of the measured value, and 0.4 to 1.0 for eight in ten. It told them apart no better than one constant does. Hydrogenated silicon came out at a third of the measured value, and a bulk diamond-like carbon at under a tenth. Three carbon films read 0.8 to 1.5 at room temperature, and 0.4 to 0.9 at 100 K.", "cautions": ["Some of these results are doubtful; see the notes after them."], "at_300_k_w_per_m_k": 0.69, "along_x_y_and_z_at_300_k_w_per_m_k": [0.706, 0.708, 0.657], "by_temperature_w_per_m_k": {"100 K": 0.398, "150 K": 0.535, "200 K": 0.614, "250 K": 0.661, "300 K": 0.69, "400 K": 0.723, "500 K": 0.739, "600 K": 0.749}, "notes_on_the_results": {"cautions": ["In this cell, halving or doubling the Gaussian changes the value at 100 K by 12%."]}}, "run_times": ["r²SCAN+rVV10 relaxation, perturbation theory and Allen–Feldman sums in our DFT code (97 atoms): 667 s on 16 vCPUs (AMD EPYC)."]}